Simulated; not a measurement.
{"formula": "ZrMnGe", "space_group": "P4/nmm", "property": "magnetic moments under pressure", "method": {"name": "r²SCAN, from cells of slightly less and more volume with the shape and atoms relaxed, at 0 K", "program": "dft", "known_error": "In our tests of r²SCAN on three strongly magnetic metals, the net moment's fall with pressure was within 12% of the measured one in two of them, but three times too small in YFe₂, and in 29 crystals whose d ln m/d ln V was 1 or more, another meta-GGA found no magnetic order in half, and typically differed by a factor of two in the rest."}, "notes": ["r²SCAN can give V, Cr or Mn moments that are too large, or that the real metal lacks, and may then make it far too soft. In one test, on ten metals in which a third or more of the atoms were of those elements and had at least 1 μB, three bulk moduli were 24 to 43% below the measured ones, and the rest within 18%.", "The remaining notes are on the crystal's structure and ground state.", "r²SCAN can give a metal moments that are too large, or that the real one lacks, and can choose the wrong order.", "r²SCAN's large moments on Mn made several metals' volumes over 5% too large in our tests."], "caution": "The crystal's structure or ground state is in some doubt; see the notes after the results.", "values": {"log_moment_slope_with_log_volume": 0.67, "hydrostatic_bulk_modulus_GPa": 119}, "structure": {"origin_choice": 2, "cell": {"a": 3.862, "c": 7.022}, "sites": [["Zr", "2c", 0.25, 0.25, 0.3475], ["Mn", "2a", 0.75, 0.25, 0], ["Ge", "2c", 0.25, 0.25, 0.7472]], "relaxed_in": "r²SCAN", "starting_structure": "a calculated one from the Open Quantum Materials Database"}, "ground_state": {"method": "r²SCAN", "program": "dft", "energy_above_hull_meV_per_atom": 43, "magnetic_order": "ferromagnetic"}, "notes_on_the_results": {"notes": ["With 2% less and more volume (steps of 0.02 in ln V), and the shape and atoms relaxed, in the same magnetic order, the pressure changes by +2.47 and −2.30 GPa, which is a bulk modulus of 119 GPa. Each 1% of volume changes a by 0.32% and c by 0.37%.", "The integral of the spin density's size, which is 1.39 μB per atom, changes by −1.40% when squeezed and by +1.29% when stretched, so d ln m/d ln V is 0.67. The net moment changes by −0.043 and +0.034 μB per formula unit.", "The remaining notes are on the crystal's structure and ground state.", "The crystal lies 43 meV per atom above another structure of this formula, one built by analogy with a form of HfMnGe, in space group P-62m.", "Another structure of this formula, one from the Materials Project in space group Pnma, lies 38 meV per atom below the crystal."]}, "run_times": {"this_property": ["r²SCAN relaxation in a fixed cell, 5 runs (6 atoms, 810 k-points, spin-polarised): from 9 s (2 steps) to 16 s (4 steps) on 16 vCPUs (AMD EPYC), summing to 62 s."]}}